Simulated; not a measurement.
{"formula": "Sr2MnTiO5", "space_group": "Ima2", "property": "Bader charges", "method": {"name": "r²SCAN+U (U = 1.7 eV on Mn and 1.4 eV on Ti), with Bader's analysis of the density", "program": "our DFT code", "known_error": "In our tests on over 100 crystals, our DFT code's and VASP's mean charges of an element differed by 0.01 e in the median, and by about 0.3 e at most, in perchlorates, where our DFT code's match a calculation with all the electrons."}, "notes": ["Sites are numbered by element in the order of the structure's list, and are given only where an element's atoms differ by 0.05 e or more.", "A Bader charge is not an oxidation state: in a salt it's usually smaller, and in an alloy it also counts how the atoms share the space.", "Our own script averages the atoms' charges, and gives any maximum of the density on a bond between two like atoms of a non-metal or metalloid to those atoms.", "The remaining notes are on the crystal's structure and ground state.", "In our tests on oxides of divalent Mn or Ni, the gap in r²SCAN with a U was mostly too narrow, by up to 1.8 eV.", "r²SCAN+U can choose the wrong magnetic order, or give one to a crystal that really has none."], "values": {"mean_charges_e": {"Sr": 1.59, "Mn": 1.4, "Ti": 2.35, "O": -1.39}, "charges_of_unlike_sites_e": {"O1": -1.45, "O2": -1.35, "O3": -1.39}, "mean_basin_volumes_Å3": {"Sr": 16.1, "Mn": 13.7, "Ti": 6.8, "O": 14.1}}, "structure": {"cell": {"a": 15.899, "b": 5.599, "c": 5.548}, "sites": [["Sr", "8c", 0.113, 0.0101, 0], ["Mn", "4b", 0.25, 0.5572, 0.028], ["Ti", "4a", 0, 0, 0.4986], ["O", "4b", 0.25, 0.6088, 0.3879], ["O", "8c", 0.0069, 0.7464, 0.2439], ["O", "8c", 0.1241, 0.0329, 0.4828]], "relaxed_in": "r²SCAN+U (U = 1.7 eV on Mn and 1.4 eV on Ti)", "starting_structure": "a calculated one from the Materials Project"}, "ground_state": {"method": "r²SCAN+U", "program": "our DFT code", "energy_above_hull_meV_per_atom": 42, "magnetic_order": "antiferromagnetic"}, "run_times": {"this_property": ["Our DFT code, r²SCAN+U single point with Bader charges (36 atoms, 100 k-points, spin-polarised): 84 s on 16 vCPUs (AMD EPYC)."]}}